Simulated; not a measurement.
{"formula": "Cu2Al3", "space_group": "P-3m1", "property": "optical response and colour of a metal", "method": {"name": "r²SCAN", "program": "dft", "known_error": "In our tests on 21 metals, its reflectance near 633 nm missed the measured one by 4 percentage points in the median, but by 19 to 28 in copper, TiN and AuAl₂, and in an earlier test by 38 in VN."}, "notes": ["The spectrum is that of independent particles, without local fields or spin–orbit coupling. The free electrons' damping isn't calculated, but taken as 0.1 eV. The transitions between bands are smeared by 0.1 eV, and their lifetimes, which would smooth peaks and dips, are left out.", "A reflectance is a flat surface's at normal incidence, and the colour is that of its mirror reflection in daylight. They and ε are means over polarisations. The film is free-standing and has that mean ε, and the sunlight is AM1.5G. The sphere is far smaller than the wavelength, and a value for a range is a mean over photon energy. The dip is the lowest clear local minimum from 390 to 750 nm, and its place is only rough.", "r²SCAN puts the filled d bands of Cu too high, so any transitions from them begin too low, in a true metal by some tenths of an eV.", "The lowest plasmon is taken as the first energy at which ε₁ rises through zero with an ε₂ under 2, or under 5 if that zero is sharp. The strongest peak of energy loss can lie far higher. Over 8 eV ε₁ often grazes zero, so the plasmon can be many eV wide, and another zero could have counted. Its energy hasn't been tested against measurement."], "values": {"unscreened_plasma_energy_of_free_electrons_eV": 6.19, "least_unscreened_plasma_energy_over_polarisations_eV": 5.8, "polarisation_of_plasmon_and_onset": "none, as they are those of the mean ε", "lowest_plasmon_eV": 16.37, "interband_onset_eV": null, "reflectance_percent": {"450 nm": 59, "550 nm": 58, "633 nm": 58, "650 nm": 58}, "permittivity_at_633_nm": {"ε1": 0.59, "ε2": 26}, "dip_in_reflectance": {"wavelength_nm": 610, "reflectance_percent": 57}, "interband_ε2": {"0.5 eV": 9.0, "0.75 eV": 13, "1 eV": 31, "1.25 eV": 29, "1.5 eV": 32, "2 eV": 25, "3 eV": 29, "5 eV": 4.7}, "colour_CIELAB": {"L*": 81, "a*": 1, "b*": -2, "C*": 2}, "sunlight_absorbed_by_an_opaque_piece_percent": 37, "daylight_through_a_10_nm_film_percent": 16, "width_of_hyperbolic_range_eV": 0.0, "absorption_of_a_small_sphere_in_water_um2_per_um3": {"400 to 700 nm": 9.3, "700 to 1350 nm": 4.6}, "mean_interband_ε2_from_800_to_2500_nm": 24}, "structure": {"cell": {"a": 4.102, "c": 4.988}, "sites": [["Cu", "2d", "1/3", "2/3", 0.1598], ["Al", "1a", 0, 0, 0], ["Al", "2d", "1/3", "2/3", 0.6499]], "relaxed_in": "r²SCAN", "starting_structure": "a calculated one from the Materials Project"}, "ground_state": {"method": "r²SCAN", "program": "dft", "energy_above_hull_meV_per_atom": 30, "magnetic_order": "none"}, "notes_on_the_results": {"notes": ["The free electrons' plasma energy is 6.19 eV (6.4 across c and 5.8 along c). The mean ε₁ first rises through zero at 1.27 eV, but with an ε₂ of 31 that is too damped to count as a plasmon. The lowest zero that is sharp, or has little loss, is the plasmon at 16.37 eV.", "Up to 8 eV, the mean ε₂ of the transitions between bands has local peaks of 32 at 1.5 eV and 32 at 2.9 eV. It is already over 1 at 0.3 eV, the lowest energy that is looked at, so no onset is given. A clear window, in which it stays under 1 just above the plasmon, is looked for only where the plasmon lies under 5 eV.", "At 633 nm, by axis, ε is 4.1 + 25i across c and −6.4 + 26i along c. Depending on the polarisation, it reflects 55% across c and 63% along c, a contrast of 8 points.", "The absorption of a small sphere of it in water has no strong, clear peak between 0.5 and 5 eV, but rises to 89 μm² per μm³ by 5 eV. The sphere's plasmon needs ε₁ near −3.5 and a small ε₂.", "From 1.51 eV to 2.59 eV, ε₁ is negative for one polarisation and positive for another, and that is the widest of several such stretches. But to count as hyperbolic it has to be larger in size than ε₂ in both, and no such range is 0.05 eV wide. Within that stretch it comes nearest at 2.04 eV, where ε is 4.3 + 26i across c and −4.4 + 26i along c."]}, "run_times": {"this_property": ["r²SCAN single point with independent-particle optics (5 atoms, 972 k-points, 23 empty bands): 9.6 min on 4 vCPUs (AMD EPYC)."]}}